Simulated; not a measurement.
{"formula": "Cs2NaAs7", "space_group": "P2_1/c", "property": "relaxed structure and formation energy", "method": {"name": "r²SCAN+rVV10", "program": "dft"}, "notes": ["A learned potential took the relaxation's first steps, and DFT finished it. No distortion of lower symmetry was looked for, except any that an order of spins or orbitals brings, so the crystal may be unstable against one.", "The hull is built from a list of measured and predicted phases of these elements, in the same method. Most of those were relaxed by a learned potential and then loosely by DFT, which in a few left the potential's cell as it was.", "A label such as Cs1 counts that element's sites, in the structure's order.", "The formation energy is relative to bcc Cs, bcc Na and grey As.", "Our list of phases has no other structure of this formula, so none was compared.", "The gap in r²SCAN+rVV10 is typically 20 to 30% too narrow, by our tests."], "values": {"formation_energy_eV_per_atom": -0.46, "energy_above_hull_meV_per_atom": 0, "cohesive_energy_eV_per_atom": 2.87, "band_gap_eV": 1.74, "gap_is_direct": false, "least_direct_gap_eV": 1.78, "density_g_per_cm3": 4.17, "volume_Å3_per_atom": 32.42, "magnetic_order": "none", "dimensions_of_bonding": 3, "is_polar": false, "nearest_neighbours_Å": {"As–As": 2.35, "Na–As": 2.96, "Cs–As": 3.6}, "neighbours": {"Cs1": "11 As at 3.60 to 4.44 Å and 2 Cs at 4.45 and 4.48 Å [1 more As at 4.87 Å]", "Cs2": "10 As at 3.75 to 4.18 Å and 1 Na at 4.20 Å [1 more As at 4.34 Å]", "Na": "5 As at 2.96 to 3.12 Å [1 more As at 3.41 Å]", "As1": "2 As at 2.35 and 2.42 Å (99° apart) and 6 Cs at 3.74 to 4.44 Å", "As2": "3 As (1 at 2.41, 1 at 2.42 and 1 at 2.44 Å) and 3 Cs (1 at 3.71, 1 at 3.90 and 1 at 3.94 Å)", "As3": "3 As (1 at 2.35, 1 at 2.52 and 1 at 2.53 Å) and 4 Cs at 3.63 to 3.95 Å", "As4": "2 As at 2.35 and 2.44 Å (99° apart), 1 Na at 2.96 Å and 3 Cs (1 at 3.60, 1 at 3.75 and 1 at 3.95 Å)", "As5 and As7": "3 As at 2.35 to 2.53 Å, 1 Na at 2.98 to 3.12 Å and 2 Cs at 3.84 to 4.00 Å", "As6": "2 As at 2.35 and 2.41 Å (99° apart), 2 Na at 3.02 and 3.03 Å and 1 Cs at 3.86 Å"}, "lowest_mixture_of_other_formulas": [{"formula": "Cs3As7", "space_group": "Pbca", "share_of_atoms": 0.667, "formation_energy_eV_per_atom": -0.496, "structure_is_from": "the Materials Project"}, {"formula": "Na3As7", "space_group": "P2_1/c", "share_of_atoms": 0.333, "formation_energy_eV_per_atom": -0.335, "structure_is_from": "the Materials Project"}], "energy_above_that_mixture_meV_per_atom": -18}, "measured": ["Measured at 200 K: a = 11.767 Å, b = 10.853 Å, c = 10.212 Å and β = 90.21° (He et al., Crystals, 2011; COD 1508411). The relaxed volume is 0.6% smaller. In the measured cell, the relaxed fractional coordinates put every atom within 0.07 Å of its measured place.", "Measured: volume 32.60 Å³/atom (200 K, diffraction)."], "structure": {"cell": {"a": 11.72, "b": 10.852, "c": 10.196, "beta": 89.92}, "sites": [["Cs", "4e", 0.0119, 0.2014, 0.0374], ["Cs", "4e", 0.2626, 0.495, 0.1489], ["Na", "4e", 0.4645, 0.697, 0.5573], ["As", "4e", 0.0934, -0.0013, 0.3226], ["As", "4e", 0.2109, 0.6551, 0.7159], ["As", "4e", 0.2191, 0.1677, 0.3119], ["As", "4e", 0.2565, 0.5478, 0.5124], ["As", "4e", 0.3289, 0.1359, 0.1006], ["As", "4e", 0.3887, 0.6376, 0.8338], ["As", "4e", 0.4165, 0.0765, 0.3136]], "relaxed_in": "r²SCAN+rVV10", "before_relaxation": {"source": "a measured one from the Crystallography Open Database", "space_group": "P2_1/c", "cell": {"a": 11.767, "b": 10.853, "c": 10.212, "beta": 90.21}, "sites": [["Cs", "4e", 0.0113, 0.2012, 0.0395], ["Cs", "4e", 0.2628, 0.5006, 0.151], ["Na", "4e", 0.4654, 0.6926, 0.5549], ["As", "4e", 0.0948, 0.0014, 0.3248], ["As", "4e", 0.2093, 0.6507, 0.7163], ["As", "4e", 0.221, 0.1687, 0.3152], ["As", "4e", 0.2547, 0.5434, 0.515], ["As", "4e", 0.328, 0.1386, 0.1049], ["As", "4e", 0.3868, 0.6374, 0.8329], ["As", "4e", 0.4152, 0.076, 0.3162]]}}, "notes_on_the_results": {"notes": ["Through its 5 As, Na shares corners with 2 Na (Na–As–Na 119°). That count leaves out Cs.", "The relaxed crystal is itself among the listed phases, one from the Materials Project, and the Materials Project or the COD lists a sample in its space group.", "No moments survive from a start with parallel spins.", "The band gap is indirect, from Γ to a point near k = (0.22, 0, 0.08). At their nearest, the two edges' k-points lie 0.13 Å⁻¹ apart. The least direct gap lies at a point near k = (0.13, 0, 0.05). Here k is in the reciprocal axes of the conventional cell."], "on_the_method": {"known_error": "On compounds with a large volume per atom in our tests, it missed measured formation enthalpies by 0.06 eV per atom and volumes by 1.7% on average. Its competing phases and elements may have used any of our builds. Put on one zero, their energies agreed within 0.13 meV per atom in nine of ten, but about one magnetic run in fifty ended in another state."}}, "run_times": {"relaxation_and_ground_state": ["The learned potential PET-MAD, first guess at the structure, which DFT may not use (40 atoms): 15 s on 4 vCPUs (AMD EPYC).", "r²SCAN+rVV10 single point, 2 runs (40 atoms): 14 s (8 k-points, spin-polarised) and 23 s (36 k-points) on 16 vCPUs (AMD EPYC).", "r²SCAN+rVV10 relaxation (40 atoms, 8 k-points, 7 steps): 37 s on 16 vCPUs (AMD EPYC).", "r²SCAN+rVV10 single point with band energies, 3 runs (40 atoms, 8 k-points): from 30 s (bands at 20 k-points) to 45 s (bands at 35 k-points) on 16 vCPUs (AMD EPYC), summing to 1.8 min.", "Together these used 50 vCPU-minutes."]}}